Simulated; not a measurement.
{"series": "The Σ5 (310)[001] symmetric tilt boundary in bcc crystals", "what_changes": "the crystal", "about": "These values are gathered from the members' own records, and the series may have further members that aren't given here. A pair of members is compared in the methods that have both. The methods disagree on it if two put it in opposite orders, each by more than any stated margin, and it's otherwise too close to tell if one is within that margin. Signs are counted likewise. A percentage is null where the mean size is within the margin. Agreement between methods doesn't show that they're right.", "quantities": [{"quantity": "the boundary's energy, in J/m²", "methods_and_checks": [{"for": ["Fe"], "about": "DFT at 0 K in the DFT code, on the lowest form that a search with potentials found, but for any that was set aside. The parted faces keep the boundary's repeat, with no larger reconstruction, and may keep part of the boundary. This sort missed its lab check, of clean boundaries in metals. The median of three of our higher-energy boundaries stood for a polycrystal. The energies were measured hot, and ours are at 0 K. Works of separation are unchecked."}, {"for": ["Mo", "Nb", "Ta", "W"], "about": "DFT at 0 K in the DFT code, on the lowest form that a search with potentials found, but for any that was set aside. r²SCAN relaxed it, and PBEsol and RPBE are single points, scaled to their own bulk volumes. The parted faces keep the boundary's repeat, with no larger reconstruction, and may keep part of the boundary. This sort missed its lab check, of clean boundaries in metals. The median of three of our higher-energy boundaries stood for a polycrystal. The energies were measured hot, and ours are at 0 K. Works of separation are unchecked."}, {"for": ["V"], "about": "DFT at 0 K in the DFT code, on the lowest form that a search with potentials found, but for any that was set aside. The parted faces keep the boundary's repeat, with no larger reconstruction, and may keep part of the boundary. This sort missed its lab check, of clean boundaries in metals. The median of three of our higher-energy boundaries stood for a polycrystal. The energies were measured hot, and ours are at 0 K. Works of separation are unchecked."}], "members": [{"member": "Fe", "note": "r²SCAN gives bulk iron a moment of 2.65 μB, where our other three methods give 2.0 to 2.2, so it's the outlier in magnetism, though it's the main method here.", "r²SCAN": 1.43, "PBEsol": 1.874, "RPBE": 1.502}, {"member": "Mo", "r²SCAN": 1.835, "PBEsol": 1.798, "RPBE": 1.643}, {"member": "Nb", "r²SCAN": 1.189, "PBEsol": 1.245, "RPBE": 1.138}, {"member": "Ta", "note": "The grains are distorted even in their middles (an atom's neighbours lie up to 0.15 Å from their places), so the two boundaries interact. ", "r²SCAN": 1.425, "PBEsol": 1.496, "RPBE": 1.316}, {"member": "V"}, {"member": "W", "r²SCAN": 2.387, "PBEsol": 2.286, "RPBE": 2.12}]}, {"quantity": "the work of separation, in J/m²", "methods_and_checks": [{"for": ["Fe"], "about": "DFT at 0 K in the DFT code, on the lowest form that a search with potentials found, but for any that was set aside. The parted faces keep the boundary's repeat, with no larger reconstruction, and may keep part of the boundary. This sort missed its lab check, of clean boundaries in metals. The median of three of our higher-energy boundaries stood for a polycrystal. The energies were measured hot, and ours are at 0 K. Works of separation are unchecked."}, {"for": ["Mo", "Nb", "Ta", "W"], "about": "DFT at 0 K in the DFT code, on the lowest form that a search with potentials found, but for any that was set aside. r²SCAN relaxed it, and PBEsol and RPBE are single points, scaled to their own bulk volumes. The parted faces keep the boundary's repeat, with no larger reconstruction, and may keep part of the boundary. This sort missed its lab check, of clean boundaries in metals. The median of three of our higher-energy boundaries stood for a polycrystal. The energies were measured hot, and ours are at 0 K. Works of separation are unchecked."}, {"for": ["V"], "about": "DFT at 0 K in the DFT code, on the lowest form that a search with potentials found, but for any that was set aside. The parted faces keep the boundary's repeat, with no larger reconstruction, and may keep part of the boundary. This sort missed its lab check, of clean boundaries in metals. The median of three of our higher-energy boundaries stood for a polycrystal. The energies were measured hot, and ours are at 0 K. Works of separation are unchecked."}], "members": [{"member": "Fe", "note": "r²SCAN gives bulk iron a moment of 2.65 μB, where our other three methods give 2.0 to 2.2, so it's the outlier in magnetism, though it's the main method here.", "r²SCAN": 3.5, "PBEsol": 4.36, "RPBE": 2.99}, {"member": "Mo", "r²SCAN": 4.9, "PBEsol": 5.16, "RPBE": 4.23}, {"member": "Nb", "r²SCAN": 3.65, "PBEsol": 3.91, "RPBE": 3.1}, {"member": "Ta", "note": "The grains are distorted even in their middles (an atom's neighbours lie up to 0.15 Å from their places), so the two boundaries interact. ", "r²SCAN": 4.27, "PBEsol": 4.36, "RPBE": 3.64}, {"member": "V"}, {"member": "W", "r²SCAN": 5.77, "PBEsol": 5.93, "RPBE": 5.03}]}, {"quantity": "the excess volume, in Å³/Å²", "methods_and_checks": [{"for": ["Fe"], "about": "DFT at 0 K in the DFT code, on the lowest form that a search with potentials found, but for any that was set aside. The parted faces keep the boundary's repeat, with no larger reconstruction, and may keep part of the boundary. This sort missed its lab check, of clean boundaries in metals. The median of three of our higher-energy boundaries stood for a polycrystal. The energies were measured hot, and ours are at 0 K. Works of separation are unchecked."}, {"for": ["Mo", "Nb", "Ta", "W"], "about": "DFT at 0 K in the DFT code, on the lowest form that a search with potentials found, but for any that was set aside. r²SCAN relaxed it, and PBEsol and RPBE are single points, scaled to their own bulk volumes. The parted faces keep the boundary's repeat, with no larger reconstruction, and may keep part of the boundary. This sort missed its lab check, of clean boundaries in metals. The median of three of our higher-energy boundaries stood for a polycrystal. The energies were measured hot, and ours are at 0 K. Works of separation are unchecked."}, {"for": ["V"], "about": "DFT at 0 K in the DFT code, on the lowest form that a search with potentials found, but for any that was set aside. The parted faces keep the boundary's repeat, with no larger reconstruction, and may keep part of the boundary. This sort missed its lab check, of clean boundaries in metals. The median of three of our higher-energy boundaries stood for a polycrystal. The energies were measured hot, and ours are at 0 K. Works of separation are unchecked."}], "members": [{"member": "Fe", "note": "r²SCAN gives bulk iron a moment of 2.65 μB, where our other three methods give 2.0 to 2.2, so it's the outlier in magnetism, though it's the main method here.", "r²SCAN": 0.35}, {"member": "Mo", "r²SCAN": 0.24}, {"member": "Nb", "r²SCAN": 0.21}, {"member": "Ta", "note": "The grains are distorted even in their middles (an atom's neighbours lie up to 0.15 Å from their places), so the two boundaries interact. ", "r²SCAN": 0.3}, {"member": "V"}, {"member": "W", "r²SCAN": 0.31}]}]}